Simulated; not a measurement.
{"formula": "MgIn2Te4", "space_group": "I-42m", "property": "band gap under pressure", "method": {"name": "r²SCAN+rVV10, from cells of slightly less and more volume with the shape and atoms relaxed, at 0 K", "program": "dft", "known_error": "In our tests of r²SCAN on nine mostly stiff crystals without moments, the gap's dE/d ln V was on average 1.0 eV from the measured one and its dE/dP 7 meV per GPa, though a soft crystal's error per GPa can be many times that."}, "notes": ["The slopes leave out spin–orbit coupling, which can change them.", "The remaining notes are on the crystal's structure and ground state.", "Without spin–orbit coupling, a narrow gap in r²SCAN+rVV10 of a compound of Sb, Te, Hg or Tl can be too wide as well as too narrow.", "With spin–orbit coupling a gap in r²SCAN+rVV10 is usually too narrow, so it needn't be nearer the real one than the gap without."], "caution": "Some of these results are doubtful; see the notes after them.", "structure": {"cell": {"a": 6.239, "c": 12.61}, "sites": [["Mg", "2a", 0, 0, 0], ["In", "4d", 0, 0.5, 0.25], ["Te", "8i", 0.227, 0.227, 0.3871]], "relaxed_in": "r²SCAN+rVV10", "starting_structure": "a calculated one from the Materials Project"}, "values": {"gap_slope_with_pressure_meV_per_GPa": 27.9, "gap_slope_with_log_volume_eV": -0.8, "least_direct_gap_slope_with_log_volume_eV": -0.8, "hydrostatic_bulk_modulus_GPa": 28.7}, "ground_state": {"method": "r²SCAN+rVV10", "program": "dft", "energy_above_hull_meV_per_atom": 0, "band_gap_eV": 1.17, "band_gap_with_spin_orbit_eV": 0.92, "magnetic_order": "none"}, "notes_on_the_results": {"notes": ["With 2% less and more volume (steps of 0.02 in ln V), and the shape and atoms relaxed, the pressure changes by +0.61 and −0.54 GPa, which is a bulk modulus of 28.7 GPa. Each 1% of volume changes a by 0.26% and c by 0.49%.", "The r²SCAN+rVV10 gap changes by +16 meV when squeezed and by −16 meV when stretched, so dE/d ln V is −0.80 eV and dE/dP is 27.9 meV per GPa.", "The gap stays direct, so the least direct gap has nearly the same slope.", "A slope of under 1 eV in the volume is within the method's error, so even its sign is unsure."]}, "run_times": {"this_property": ["r²SCAN+rVV10 relaxation in a fixed cell, 7 runs (7 atoms, 147 k-points): from 6 s (1 step) to 19 s (3 steps) on 16 vCPUs (AMD EPYC), summing to 69 s.", "r²SCAN+rVV10 single point with band energies, 3 runs (7 atoms, 36 k-points, bands at 31 k-points): 7 to 9 s each on 4 vCPUs (AMD EPYC), summing to 24 s.", "Together these used 20 vCPU-minutes."]}}